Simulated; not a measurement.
{"formula": "Ca2N", "space_group": "R-3m", "property": "relaxed structure and ground state", "method": {"name": "BEEF-vdW", "program": "VASP 6.6.1", "in_general": "The crystal is relaxed with density functional theory in VASP, a plane-wave PAW code, using BEEF-vdW, a nonlocal van der Waals functional that was trained on molecules, solids and surfaces, with spin. DFT starts from a learned potential's guess (PET-MAD or PET-OMat) where that lies near the starting structure, and from the starting structure too where the guess goes far. A few collinear magnetic orders are tried wherever a moment survives, and the relaxation keeps the starting symmetry unless such an order lowers it. All this is at 0 K, for perfectly ordered crystals, without zero-point energy, spin–orbit coupling or a Hubbard U. VASP gives the energies, forces and stresses, and our own optimiser moves the atoms and the cell, with the stress corrected for the finite cutoff."}, "structure": {"cell": {"a": 3.617, "c": 19.267}, "sites": [["Ca", "6c", 0, 0, 0.2682], ["N", "3a", 0, 0, 0]], "relaxed_in": "BEEF-vdW", "starting_structure": "a measured one from the Crystallography Open Database", "before_relaxation": {"space_group": "R-3m", "cell": {"a": 3.627, "c": 18.972}, "sites": [["Ca", "6c", 0, 0, 0.2663], ["N", "3a", 0, 0, 0]]}}, "values": {"volume_Å3_per_atom": 24.26, "density_g_per_cm3": 2.15, "formation_energy_eV_per_atom": -0.763, "band_gap_eV": 0.0, "magnetic_order": "none"}, "measured": ["Measured at 298 K: a = 3.627 Å and c = 18.972 Å (Baker et al., Acta Crystallographica E, 2001; COD 2200084). The relaxed volume is 1.0% larger. In the measured cell, the relaxed fractional coordinates put every atom within 0.04 Å of its measured place."], "notes_on_the_results": {"notes": ["Relaxed Ca₂N: space group R-3m, 3 atoms in the primitive cell, 24.26 Å³ per atom, 2.15 g/cm³", "Neighbours: Ca has 3 N at 2.44 Å [CaN₃, with angles of 96°]. N has 6 Ca at 2.44 Å [NCa₆ octahedron, angles 84 to 96°]. The shortest Ca–Ca distance is 3.27 Å.", "The strongest bonds, judged by their lengths, form layers, and the shortest contact between those is Ca–Ca at 4.43 Å.", "Formation energy: −0.763 eV per atom, from fcc Ca (space group Fm-3m) and N₂ molecules.", "Magnetism: no moments survive from a start with parallel spins. The first, coarse run had moments, which died in the relaxation.", "Band gap (BEEF-vdW): none, so it is a metal. The density of states at the Fermi level, averaged over about 0.1 eV, is 0.30 per eV per atom."]}, "run_times": {"this_calculation": ["VASP, BEEF-vdW single point (3 atoms, 64 k-points, spin-polarised, light settings): 23 s on 16 vCPUs (AMD EPYC).", "The learned potential PET-OMat, finite-difference Hessian to precondition DFT's relaxation, 2 runs (3 atoms): 8 to 11 s each on 4 vCPUs (AMD EPYC).", "VASP, BEEF-vdW relaxation, 2 runs (3 atoms): 2.4 min (256 k-points, spin-polarised, 5 steps) and 3.9 min (1,728 k-points, 3 steps) on 16 vCPUs (AMD EPYC).", "VASP, BEEF-vdW single point with band energies (3 atoms, 722 k-points, bands at 180 k-points): 45 s on 16 vCPUs (Intel Xeon).", "Together these used 2.0 vCPU-hours."]}}